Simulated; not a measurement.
{"formula": "Sr2InTaO6", "space_group": "Fm-3m", "property": "effective masses", "method": {"name": "r²SCAN without spin–orbit coupling or phonons, as the bare bands' conductivity masses, averaged over each edge's carriers at 300 K", "program": "The DFT code and BoltzTraP2 26.3.1"}, "notes": ["The distance to the next band is the least at one k-point, among the states within 0.1 eV of the edge.", "Spin–orbit coupling on its heavy atoms can change the masses markedly.", "The remaining notes are on the crystal's structure and ground state.", "In a wide-gap oxide of Ti, V, Nb, Ta, Mo or W, the gap in r²SCAN is typically 0 to 15% below the measured edge of absorption, by our tests.", "With spin–orbit coupling a gap in r²SCAN is usually too narrow, so it needn't be nearer the real one than the gap without."], "caution": "Some of these results are doubtful; see the notes after them.", "structure": {"cell": {"a": 8.174}, "sites": [["Sr", "8c", 0.25, 0.25, 0.25], ["In", "4a", 0, 0, 0], ["Ta", "4b", 0.5, 0.5, 0.5], ["O", "24e", 0.2589, 0, 0]], "relaxed_in": "r²SCAN", "starting_structure": "a calculated one from the Materials Project"}, "values": {"electron_mass_mₑ": 3.2, "electron_density_of_states_mass_mₑ": 8.7, "effective_density_of_conduction_states_at_300_K_per_cm3": 6.4e+20, "conduction_bottom_at": "Γ", "distance_to_the_next_conduction_band_eV": 0.0, "hole_mass_mₑ": 2.0, "hole_density_of_states_mass_mₑ": 6.0, "effective_density_of_valence_states_at_300_K_per_cm3": 3.6e+20, "valence_top_at": "Γ", "distance_to_the_next_valence_band_eV": 0.0}, "ground_state": {"method": "r²SCAN", "program": "dft", "energy_above_hull_meV_per_atom": 38, "magnetic_order": "none"}, "notes_on_the_results": {"notes": ["Three bands meet at the conduction bottom.", "Three bands meet at the valence top.", "The remaining notes are on the crystal's structure and ground state.", "The crystal lies 38 meV per atom above another structure of this formula, a measured one (COD 1544359) in space group P2_1/c."], "on_the_method": {"known_error": "We have no test on bands as narrow as its electrons', whose masses depend strongly on the functional, and whose real carriers often hop as small polarons, while in our tests the holes' masses of nine semiconductors were 13% off HSE06's."}}, "run_times": {"this_property": ["r²SCAN single point with band energies, 3 runs (10 atoms, 4×4×4 k-mesh): from 5 s (bands at 20 k-points) to 13 s (bands at 104 k-points) on 4 vCPUs (AMD EPYC), summing to 23 s.", "r²SCAN single point with band energies, 3 runs (10 atoms, 4×4×4 k-mesh): from 7 s (bands at 248 k-points) to 11 s (bands at 320 k-points) on 16 vCPUs (AMD EPYC), summing to 28 s.", "BoltzTraP2, band interpolation and Boltzmann transport (10 atoms, 9 bands, 366 irreducible k-points): 15 s on 4 vCPUs (AMD EPYC).", "Together these used 10 vCPU-minutes."]}}